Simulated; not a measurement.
{"material": "amorphous Zr₂Al₂O₇", "defect": "holes trapped by the film itself, singly and as a closed-shell pair", "method": "These results are calculated by density functional theory, in the hybrid HSE06 unless a key names another functional. The film is modelled by 6 periodic cells, with no surface, which were chosen from 8 for a low energy and a wide gap. First the learned potential PET-MAD-S 1.6 quenched them from the melt at about 60 K/ps, with springs to keep hot anions from pairing. r²SCAN then aged each by keeping whichever of over 100 local disturbances lowered it, and r²SCAN+rVV10 relaxed it to zero stress. Plain r²SCAN then relaxed its atoms once more. Each site is one cell, with the deepest trap that was found in it at each charge. A pair can lie elsewhere than a single carrier, or switch several bonds, so U needn't be one trap's. Our plane-wave PAW DFT code relaxed each charge at fixed volume and spin, first in r²SCAN (500 eV) from distorted starts and from the neighbouring charges' structures, and then in HSE06 (450 eV) from the best of those, at Γ. Spin–orbit coupling and zero-point motion are left out. Charged cells have Kumagai and Oba's correction, and vertical levels that of Gake et al., both in our own code, with the film's dielectric constants from perturbation theory in r²SCAN, at Γ in one to three of its cells.", "known_error": "In our tests, mostly on vacancies, H and main-group guests in oxides and nitrides, a site's thermodynamic level in HSE06 moved by 0.05 eV in VASP at the same structures (root mean square), by 0.2 in a cell four times as large, and by 0.2 with 60% more starts, which moved a mean of six sites by 0.1. Most hardly moved, and a few by 1 eV or more. Those starts moved HSE06's vertical levels by 0.4 eV, and formation energies in both HSE06 and r²SCAN by 0.2, apart from two sites in Si₃N₄. Where we compared them, HSE06's gaps of such cells lay from about 1.5 eV under measured ones (SiO₂ and AlN) to about 1 over (Nb₂O₅), so whether a level near an edge is in a real film's gap isn't settled.", "check_against_measurements": "In HSE06, eleven vertical levels in amorphous oxides were 0.9 eV from measured absorption, photoemission and detrapping energies (root mean square), which misses our bar of 0.6, though an absorption also has the attraction that these leave out. The error in a change was 1.2 eV, against 2.1 for predicting none. HSE06's thermodynamic levels in two silicate glasses failed against redox potentials in melts: under 80% of pairs were in order, and changes were worse than predicting none. A melt compensates each charge and these cells don't, and the errors follow the defect's charge, by about 1 eV for each unit.", "definitions": "A level is the Fermi level at which two relaxed charges are equal in energy, whatever barrier lies between them. A vertical level keeps the atoms of its first charge, and has no attraction between electron and hole. Each method's edges are its own highest filled and lowest empty levels of the same cell with nothing added. They can be tail states, and they and the film's own traps can lie on the miscoordinated atoms that a fast quench leaves. U is the level at which a charge gains an electron less that at which it loses one. A carrier counts as spread if under about half of it lies in a sphere of 15 atoms' volume. So small a cell can't hold a shallow, hydrogen-like state. A state with no unpaired electron is spin-restricted. Each method has its own state of each charge, which is the lowest that it found, except that one with a spread carrier has to be 0.7 eV lower to count. Charges that weren't tried can be lower, as the film itself can trap further carriers. A bond is any contact within 0.45 Å of the covalent radii's sum that no third atom bridges at over 80°. An atom's spin or share is that in its Voronoi cell.", "charges_tried": ["+2", "+1", "0"], "site": "6 of 6", "the_host_cells_atoms_by_number_of_bonds_in_r2scan": {"Al": {"4": 12, "5": 7, "6": 1}, "O": {"2": 2, "3": 62, "4": 5, "5": 1}, "Zr": {"5": 2, "6": 11, "7": 6, "8": 1}}, "structure_before_relaxing_made_from_the_r2scan_host": {"lattice_angstrom": [[11.048, -0.117, -0.36], [-0.117, 11.041, 0.111], [-0.36, 0.111, 11.042]], "positions_angstrom": {"Al1": [9.02, 8.22, 4.74], "Al2": [2.65, 10.62, 2.35], "Al3": [5.67, 11.03, 6.75], "Al4": [3.94, 6.44, 6.28], "Al5": [9.62, 8.71, 8.34], "Al6": [8.91, 4.61, 0.63], "Al7": [7.13, 10.67, 3.68], "Al8": [0.46, 10.47, 6.82], "Al9": [2.37, 8.99, 0.42], "Al10": [9.7, 0.18, 9.19], "Al11": [9.42, 9.19, 0.56], "Al12": [5.94, 4.72, 7.82], "Al13": [8.61, 5.56, 3.72], "Al14": [2.95, 0.6, 6.79], "Al15": [5.96, 3.73, -0.02], "Al16": [3.17, 3.67, 6.39], "Al17": [4.29, 1.49, 4.34], "Al18": [1.43, 1.29, 10.84], "Al19": [8.94, 4.15, 6.28], "Al20": [6.25, 3.6, 3.49], "O21": [9.26, 1.82, 7.86], "O22": [4.35, 4.64, -0.03], "O23": [7.74, 8.59, 0.64], "O24": [0.22, 1.42, 3.34], "O25": [2.82, 5.28, 5.41], "O26": [0.23, 1.05, 9.61], "O27": [1.49, 5.88, 9.6], "O28": [1.78, 10.68, 0.77], "O29": [10.72, 8.59, 4.51], "O30": [8.55, 9.6, 3.78], "O31": [1.68, 7.55, 1.0], "O32": [3.62, 2.22, 7.44], "O33": [5.72, 3.59, 1.79], "O34": [7.41, 3.96, 7.15], "O35": [0.45, 3.9, 3.93], "O36": [10.13, 4.37, 7.55], "O37": [9.65, 5.37, 5.15], "O38": [1.59, 2.4, 1.07], "O39": [5.91, 9.32, 3.54], "O40": [2.02, 10.0, 6.14], "O41": [4.87, 10.57, 10.47], "O42": [3.09, 2.7, 4.82], "O43": [5.23, 8.0, 10.44], "O44": [5.68, 3.58, 9.15], "O45": [5.26, 7.21, 1.98], "O46": [4.41, 4.82, 7.06], "O47": [6.75, -0.06, 1.81], "O48": [1.39, 3.78, 6.79], "O49": [5.86, 2.08, 4.12], "O50": [8.96, 2.95, 1.48], "O51": [6.36, 1.15, 7.88], "O52": [6.65, 2.02, -0.24], "O53": [7.15, 5.06, 0.29], "O54": [8.7, 8.13, 6.46], "O55": [7.9, 3.97, 3.88], "O56": [1.0, 6.65, 3.8], "O57": [8.74, 3.92, 9.99], "O58": [5.43, 5.19, 3.74], "O59": [5.74, 6.82, 6.0], "O60": [4.36, 0.34, 5.65], "O61": [9.51, 10.76, 1.37], "O62": [3.49, 7.51, 7.73], "O63": [1.48, 9.86, 3.4], "O64": [1.16, 7.09, 6.46], "O65": [2.97, 2.02, 10.27], "O66": [9.52, 2.61, 5.52], "O67": [2.39, 8.85, 9.79], "O68": [6.97, 10.97, 5.52], "O69": [7.81, 7.06, 4.05], "O70": [10.34, 8.38, 1.8], "O71": [2.74, 4.47, 2.14], "O72": [0.64, 3.54, 9.71], "O73": [1.23, 1.02, 7.15], "O74": [7.97, 8.18, 8.98], "O75": [3.69, 7.66, 4.8], "O76": [0.21, 9.27, 8.04], "O77": [6.46, 6.23, 8.55], "O78": [0.48, 5.0, 0.7], "O79": [8.52, 1.05, 3.35], "O80": [5.72, 9.39, 7.47], "O81": [10.39, -0.08, 5.23], "O82": [10.4, 7.07, 8.55], "O83": [3.71, 9.41, 1.6], "O84": [3.69, 10.89, 8.27], "O85": [8.41, 0.96, 10.11], "O86": [9.07, 6.34, 10.84], "O87": [3.33, 1.05, 2.92], "O88": [9.8, 9.58, 10.03], "O89": [9.45, 5.4, 2.22], "O90": [9.04, 10.43, 7.76], "Zr91": [1.86, 2.72, 3.06], "Zr92": [5.63, 7.43, 3.99], "Zr93": [5.73, 9.27, 1.1], "Zr94": [1.75, 8.39, 4.85], "Zr95": [8.14, 1.14, 1.0], "Zr96": [4.26, 9.05, 9.01], "Zr97": [6.95, 7.81, 7.28], "Zr98": [9.71, 2.69, 3.41], "Zr99": [2.29, 4.18, 0.01], "Zr100": [0.23, 2.64, 8.04], "Zr101": [0.19, 6.7, 1.95], "Zr102": [4.57, 1.44, 9.24], "Zr103": [10.38, 5.26, 9.42], "Zr104": [4.54, 5.3, 1.92], "Zr105": [7.62, 2.53, 8.98], "Zr106": [0.82, 5.32, 5.46], "Zr107": [10.43, 10.3, 3.2], "Zr108": [8.82, 0.69, 6.12], "Zr109": [1.4, 7.54, 8.45], "Zr110": [7.1, 7.05, 10.41]}}, "gap_in_hse06_ev": 5.43, "gap_in_r2scan_ev": 4.22, "levels": [{"charges": "+2/+1", "above_valence_edge_in_hse06_ev": 1.51, "below_conduction_edge_in_hse06_ev": 3.92, "above_valence_edge_in_r2scan_ev": 0.53}, {"charges": "+1/0", "above_valence_edge_in_hse06_ev": 0.95, "below_conduction_edge_in_hse06_ev": 4.49, "above_valence_edge_in_r2scan_ev": 0.14}, {"charges": "+2/0", "above_valence_edge_in_hse06_ev": 1.23, "below_conduction_edge_in_hse06_ev": 4.2, "above_valence_edge_in_r2scan_ev": 0.34}], "vertical_levels": [{"from_charge": "+1", "to_charge": "0", "above_valence_edge_in_hse06_ev": 2.64, "below_conduction_edge_in_hse06_ev": 2.79}], "u_by_charge_in_hse06_ev": {"+1": -0.57}, "states_in_hse06": [{"charge": "+2", "unpaired_electrons": 0, "carriers": "bound", "lowest_of_the_charges_tried_at_fermi_levels": "below 1.23 eV", "correction_included_in_hse06_ev": 0.32, "new_bonds_between_anions": ["O32–O73 at 1.47 Å"], "trapped_pairs": [{"what": "two holes, in a new bond", "mainly_on": [{"atom": "O32", "bonds": "O at 1.47, Al at 1.89, Zr at 2.69 Å"}, {"atom": "O73", "bonds": "O at 1.47, Al at 1.77, Zr at 2.28 Å"}]}], "other_minima": [{"uncorrected_energy_over_this_in_hse06_ev": 0.41, "unpaired_electrons": 0}], "unpaired_electrons_tried_in_either_method": [0], "starts": {"HSE06": 2, "r²SCAN": 15}, "largest_force_ev_per_angstrom": 0.019, "relaxed_positions_of_atoms_that_moved_over_0.15_angstrom": {"Al5": [9.65, 8.7, 8.5], "Al8": [0.16, 9.79, 6.5], "Al14": [2.96, 0.11, 6.72], "Al16": [3.07, 3.79, 6.26], "O26": [0.29, 1.02, 9.45], "O29": [10.72, 8.71, 4.68], "O30": [8.6, 9.71, 3.91], "O32": [3.26, 2.33, 7.45], "O40": [1.89, 9.88, 6.15], "O48": [1.3, 3.89, 6.71], "O73": [2.04, 1.54, 7.24], "O81": [10.61, 0.09, 5.37], "Zr94": [1.83, 8.28, 4.68], "Zr102": [4.67, 1.22, 9.46]}}, {"charge": "+1", "unpaired_electrons": 1, "carriers": "bound", "correction_included_in_hse06_ev": 0.11, "atoms_with_most_spin": [{"atom": "O32", "spin": 0.89, "bonds": "Al at 1.94, Al at 1.96, Zr at 2.62 Å"}], "other_minima": [{"uncorrected_energy_over_this_in_hse06_ev": 0.14, "unpaired_electrons": 1}, {"uncorrected_energy_over_this_in_hse06_ev": 0.18, "unpaired_electrons": 1}], "unpaired_electrons_tried_in_either_method": [1], "starts": {"HSE06": 6, "r²SCAN": 9}, "largest_force_ev_per_angstrom": 0.021, "relaxed_positions_of_atoms_that_moved_over_0.15_angstrom": {"Al14": [2.94, 0.43, 6.81], "Al16": [3.14, 3.76, 6.25], "O65": [3.01, 1.82, 10.12], "Zr102": [4.73, 1.22, 9.45]}}, {"charge": "0", "unpaired_electrons": 0, "lowest_of_the_charges_tried_at_fermi_levels": "above 1.23 eV", "unpaired_electrons_tried_in_either_method": [0], "starts": {"HSE06": 2, "r²SCAN": 3}, "largest_force_ev_per_angstrom": 0.016}]}